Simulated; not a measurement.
{"formula": "CaCuScTe3", "space_group": "Cmcm", "property": "refractive index and optical absorption", "method": {"name": "r²SCAN+rVV10 by independent particles, moved to HSE06's gap, without excitons, local fields, phonons or spin–orbit coupling", "program": "dft", "known_error": "In our tests on 54 crystals with direct gaps over 1.2 eV, it missed the refractive index measured below the gap by 3% on average, while Abbe numbers were about a quarter too high, and absorption near the edge was often only half the measured."}, "notes": ["If p, d or f levels of Te form a band edge, spin–orbit coupling mixes them, which can brighten a weak or forbidden transition, though not one that parity forbids, and can shrink the spread between polarisations.", "The onsets share the error of HSE06's gap. In our tests on 80 compounds of Cu or Ag, HSE06 missed the measured gap by 0.35 eV on average, and was usually too narrow.", "The remaining notes are on the crystal's structure and ground state.", "r²SCAN+rVV10 puts Cu's and Ag's filled d levels too high, so such a compound's gap is typically 0.6 to 1.1 eV too narrow, and can close.", "With spin–orbit coupling a gap in r²SCAN+rVV10 is usually too narrow, so it needn't be nearer the real one than the gap without."], "caution": "Some of these results are doubtful; see the notes after them.", "structure": {"cell": {"a": 4.148, "b": 13.95, "c": 10.87}, "sites": [["Ca", "4c", 0, 0.2383, 0.25], ["Cu", "4c", 0, 0.5279, 0.25], ["Sc", "4a", 0, 0, 0], ["Te", "4c", 0, 0.9146, 0.25], ["Te", "8f", 0, 0.3597, 0.5607]], "relaxed_in": "r²SCAN+rVV10", "starting_structure": "a calculated one from the Open Quantum Materials Database"}, "values": {"refractive_index_at_long_wavelengths": 3.16, "electronic_permittivity": 10.0, "refractive_index_at_589_nm": 4.02, "refractive_index_at_589_nm_by_polarisation": {"along a": 3.81, "along b": 3.8, "along c": 4.42}, "birefringence_at_long_wavelengths": 0.134, "birefringence_at_589_nm": 0.616, "abbe_number": null, "onset_of_direct_absorption_at_1_per_μm_eV": 1.17, "onset_above_band_gap_eV": 0.31, "onset_of_direct_absorption_at_10_per_μm_eV": 2.09, "direct_absorption_at_589_nm_per_μm": 11, "efficiency_of_an_ideal_solar_cell_0.5_μm_thick_by_direct_absorption_percent": 20.3}, "ground_state": {"method": "r²SCAN+rVV10", "program": "dft", "energy_above_hull_meV_per_atom": 21, "magnetic_order": "none"}, "notes_on_the_results": {"notes": ["Every transition is moved up by 0.47 eV, which makes the least direct gap 1.14 eV, as in HSE06. The band gap in HSE06 is 0.86 eV, and without phonons nothing is absorbed between the two.", "The transition across r²SCAN+rVV10's least direct gap, at Γ, is weak: its Kane energy 2|p|²/m is 0.31 eV, as a mean over polarisations (0.89 along a, 0.00 along b and 0.03 along c). That is summed over the 2 transitions within about 0.03 eV of the lowest. The first transition at that point whose mean Kane energy is 1 eV or more lies 0.75 eV higher.", "Some polarisation reaches 1 per μm at 1.14 eV, and at 1.88 eV all of them do, a spread of 0.74 eV. By axis, it is first reached at 1.14 eV along a, 1.48 eV along b and 1.88 eV along c.", "Up to 8 eV, the mean ε₂, smoothed by 0.1 eV, has peaks of 12 at 2.8 eV and 12 at 4.5 eV.", "Light of 589 nm lies above the direct gap, so the index there is the real part of a complex one, which we haven't tested and which can change fast with the wavelength. The mean index rises by 0.1486 from 656 to 486 nm, for an Abbe number of 20.3, which doesn't count, since the crystal absorbs at or near those wavelengths.", "Sunlight (AM1.5G) offers 52.2 mA/cm² above the band gap of 0.86 eV, of which a film 500 nm thick on a mirror, with no reflection at its front, absorbs 38.9 by direct transitions. With only the radiative loss of a perfect absorber with that gap, a film's efficiency would be 20.3%.", "Spin–orbit coupling, which is left out, narrows the least direct gap by 0.23 eV, and may move the onsets by as much. A solar cell's efficiency could be far from this one."]}, "run_times": {"this_property": ["HSE06 single point with band energies (12 atoms, 81 k-points, bands at 5 k-points): 46 s on 16 vCPUs (AMD EPYC).", "HSE06 single point (12 atoms, 81 k-points): 35 s on 16 vCPUs (AMD EPYC).", "r²SCAN+rVV10 single point with independent-particle optics (12 atoms, 120 k-points, 60-point k-mesh for the optics, 165 bands, k·p interpolation between the k-points): 1.9 min on 4 vCPUs (AMD EPYC).", "r²SCAN+rVV10 single point with independent-particle optics (12 atoms, 120 k-points, 1 k-point for the optics, 39 empty bands): 50 s on 4 vCPUs (AMD EPYC).", "Together these used 33 vCPU-minutes."]}}